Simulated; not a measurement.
{"formula": "In2Zr2TiS6", "space_group": "C2/m", "property": "relaxed structure and formation energy", "method": {"name": "r²SCAN", "program": "dft", "known_error": "On compounds other than oxides and halides in our tests, it missed measured formation enthalpies by 0.06 eV per atom and volumes by 1.6% on average. Its competing phases and elements may have used any of our builds. Put on one zero, their energies agreed within 0.13 meV per atom in nine of ten, but about one magnetic run in fifty ended in another state."}, "notes": ["A learned potential took the relaxation's first steps, and DFT finished it. No distortion of lower symmetry was looked for, except any that an order of spins or orbitals brings, so the crystal may be unstable against one.", "The hull is built from a list of measured and predicted phases of these elements, in the same method. Most of those were relaxed by a learned potential and then loosely by DFT, which in a few left the potential's cell as it was.", "In our tests the cohesive energies of 22 transition metals missed by 0.4 eV per atom on average, and a compound carries its elements' errors in proportion.", "The states at the Fermi level are averaged over about 0.1 eV.", "A label such as S1 counts that element's sites, in the structure's order.", "Our list of phases has no other structure of this formula, so none was compared.", "Without a U, r²SCAN can turn an insulating sulfide or selenide with moments into a metal, as r²SCAN did GaV₄S₈ in our tests, though most such metals had no gap in HSE06 either.", "r²SCAN can give a metal moments that are too large, or that the real one lacks, and can choose the wrong order."], "caution": "Some of these results are doubtful; see the notes after them.", "values": {"formation_energy_eV_per_atom": -1.375, "energy_above_hull_meV_per_atom": 43, "cohesive_energy_eV_per_atom": 4.88, "band_gap_eV": 0.0, "states_at_fermi_level_per_eV_per_atom": 0.23, "unenhanced_sommerfeld_coefficient_mJ_per_K2_per_mol_of_atoms": 0.55, "density_g_per_cm3": 4.22, "volume_Å3_per_atom": 23.31, "magnetic_order": "antiferromagnetic", "kind_of_order_is_decided_in_this_method": true, "net_moment_μB_per_formula_unit": 0.0, "dimensions_of_bonding": 3, "is_polar": false, "nearest_neighbours_Å": {"Ti–S": 2.5, "Zr–S": 2.56, "In–S": 3.09}, "neighbours": {"In": "6 S (2 at 3.09 and 4 at 3.10 Å) and 3 In (2 at 3.61 and 1 at 3.62 Å)", "Zr": "6 S (2 at 2.56, 2 at 2.58 and 2 at 2.60 Å) [ZrS₆ octahedron]", "Ti": "6 S (2 at 2.50 and 4 at 2.54 Å) [TiS₆ octahedron]", "S1": "1 Ti at 2.50 Å, 2 Zr at 2.60 Å and 2 In at 3.09 Å", "S2": "1 Ti at 2.54 Å, 2 Zr at 2.56 and 2.58 Å and 2 In at 3.10 Å"}, "shortest_distances_of_other_pairs_Å": {"Zr–Ti": 3.57, "Zr–Zr": 3.58}, "lowest_mixture_of_other_formulas": [{"formula": "Zr5S8", "space_group": "R-3m", "share_of_atoms": 0.473, "formation_energy_eV_per_atom": -1.854, "structure_is_by_analogy": true}, {"formula": "InS", "space_group": "P6_3/mmc", "share_of_atoms": 0.267, "formation_energy_eV_per_atom": -0.707, "structure_is_by_analogy": true}, {"formula": "Ti3S4", "space_group": "P6_3/m", "share_of_atoms": 0.212, "formation_energy_eV_per_atom": -1.663, "structure_is_by_analogy": true}, {"formula": "In", "share_of_atoms": 0.049}], "energy_above_that_mixture_meV_per_atom": 43}, "structure": {"cell": {"a": 6.273, "b": 10.81, "c": 7.855, "beta": 105.7}, "sites": [["In", "4g", 0, 0.1674, 0], ["Zr", "4h", 0, 0.3299, 0.5], ["Ti", "2c", 0, 0, 0.5], ["S", "4i", 0.2568, 0, 0.3065], ["S", "8j", 0.2326, 0.1641, 0.6982]], "relaxed_in": "r²SCAN", "before_relaxation": {"source": "a calculated one from the Alexandria database", "space_group": "C2/m", "cell": {"a": 6.205, "b": 10.737, "c": 7.949, "beta": 105.88}, "sites": [["In", "4g", 0, 0.1711, 0], ["Zr", "4h", 0, 0.3326, 0.5], ["Ti", "2c", 0, 0, 0.5], ["S", "4i", 0.2493, 0, 0.3025], ["S", "8j", 0.2299, 0.1612, 0.698]]}}, "notes_on_the_results": {"notes": ["Through its 6 S, In shares edges with 3 In, 4 Zr and 2 Ti, and corners with 4 Zr and 2 Ti. Through its 6 S, Zr shares edges with 4 In, 3 Zr and 3 Ti, and corners with 4 In. Through its 6 S, Ti shares edges with 4 In and 6 Zr, and corners with 4 In.", "The formation energy is relative to tetragonal In, ω-Zr (lower in r²SCAN than its usual form), ω-Ti (lower in r²SCAN than its usual form) and orthorhombic S₈.", "The InS in the mixture lies 5 meV per atom below a measured form, which is in space group Pnnm (COD 1540925).", "A non-collinear magnetic order, of which none was calculated, is likely to be lower."]}, "run_times": {"relaxation_and_ground_state": ["The learned potential PET-MAD, first guess at the structure, which DFT may not use (11 atoms): 16 s on 4 vCPUs (AMD EPYC).", "r²SCAN single point, 2 runs (11 atoms): 12 s (144 k-points, light settings) and 17 s (40 k-points, spin-polarised) on 4 vCPUs (AMD EPYC).", "r²SCAN single point, 9 runs (spin-polarised, light settings): from 9 s (11 atoms, 144 k-points) to 23 s (22 atoms, 72 k-points) on 16 vCPUs (AMD EPYC), summing to 2.2 min.", "r²SCAN relaxation, 4 runs (spin-polarised): from 27 s (11 atoms, 360 k-points, 3 steps) to 65 s (22 atoms, 192 k-points, 3 steps) on 16 vCPUs (AMD EPYC), summing to 3.4 min.", "r²SCAN single point with band energies (22 atoms, 192 k-points, bands at 250 k-points, spin-polarised): 98 s on 16 vCPUs (AMD EPYC).", "Together these used 2.0 vCPU-hours."]}}